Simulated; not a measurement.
{"formula": "Cr2CoNi3", "space_group": "P2/c", "property": "Bader charges", "method": {"name": "r²SCAN, with Bader's analysis of the density", "program": "our DFT code", "known_error": "In our tests on over 100 crystals, our DFT code's and VASP's mean charges of an element differed by 0.01 e in the median, and by about 0.3 e at most, in perchlorates, where our DFT code's match a calculation with all the electrons."}, "notes": ["Sites are numbered by element in the order of the structure's list, and are given only where an element's atoms differ by 0.05 e or more.", "A Bader charge is not an oxidation state: in a salt it's usually smaller, and in an alloy it also counts how the atoms share the space.", "Our own script averages the atoms' charges, and gives any maximum of the density on a bond between two like atoms of a non-metal or metalloid to those atoms.", "Electrons between the atoms, as in an electride, count as an atom's unless the density has a maximum there.", "The remaining notes are on the crystal's structure and ground state.", "r²SCAN puts the magnetic metals Cr, Fe and Co too low in energy beside many of their compounds, so one that has been made can seem unstable, most of all where that element is among its competing phases.", "r²SCAN can give a metal moments that are too large, or that the real one lacks, and can choose the wrong order.", "r²SCAN's large moments on Cr made several metals' volumes over 5% too large in our tests."], "values": {"mean_charges_e": {"Cr": 0.69, "Co": -0.16, "Ni": -0.41}, "charges_of_unlike_sites_e": {"Ni1": -0.43, "Ni2": -0.38, "Ni3": -0.41}, "mean_basin_volumes_Å3": {"Cr": 10.3, "Co": 11.7, "Ni": 11.9}}, "structure": {"cell": {"a": 4.362, "b": 7.546, "c": 4.397, "beta": 110.03}, "sites": [["Cr", "2e", 0, 0.0912, 0.25], ["Cr", "2f", 0.5, 0.5921, 0.25], ["Co", "2e", 0, 0.746, 0.25], ["Ni", "2e", 0, 0.4185, 0.25], ["Ni", "2f", 0.5, 0.2491, 0.25], ["Ni", "2f", 0.5, 0.9203, 0.25]], "relaxed_in": "r²SCAN", "starting_structure": "a calculated one from the Alexandria database"}, "ground_state": {"method": "r²SCAN", "program": "our DFT code", "energy_above_hull_meV_per_atom": 107, "magnetic_order": "antiferromagnetic"}, "run_times": {"this_property": ["Our DFT code, r²SCAN single point with Bader charges (12 atoms, 660 k-points, spin-polarised): 9.1 min on 16 vCPUs (Intel Xeon)."]}}